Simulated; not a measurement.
{"formula": "GaAlTe3", "space_group": "Cc", "property": "relaxed structure and formation energy", "method": {"name": "r²SCAN+rVV10", "program": "dft", "known_error": "On compounds with a large volume per atom in our tests, it missed measured formation enthalpies by 0.06 eV per atom and volumes by 1.7% on average. Its competing phases and elements may have used any of our builds. Put on one zero, their energies agreed within 0.13 meV per atom in nine of ten, but about one magnetic run in fifty ended in another state."}, "notes": ["A learned potential took the relaxation's first steps, and DFT finished it. No distortion of lower symmetry was looked for, except any that an order of spins or orbitals brings, so the crystal may be unstable against one.", "The values with spin–orbit coupling rest on a further run, with no atom moved. All the others leave it out.", "The hull is built from a list of measured and predicted phases of these elements, in the same method. Most of those were relaxed by a learned potential and then loosely by DFT, which in a few left the potential's cell as it was.", "A label such as Te1 counts that element's sites, in the structure's order.", "The formation energy is relative to α-Ga, fcc Al and trigonal Te.", "Our list of phases has no other structure of this formula, so none was compared.", "Without spin–orbit coupling, a narrow gap in r²SCAN+rVV10 of a compound of Sb, Te, Hg or Tl can be too wide as well as too narrow.", "With spin–orbit coupling a gap in r²SCAN+rVV10 is usually too narrow, so it needn't be nearer the real one than the gap without."], "structure": {"cell": {"a": 7.243, "b": 12.686, "c": 7.218, "beta": 108.55}, "sites": [["Ga", "4a", 0, 0.2505, 0], ["Al", "4a", 0.0284, 0.0866, 0.5042], ["Te", "4a", 0.3623, 0.4225, 0.6183], ["Te", "4a", 0.3894, 0.2375, 0.1119], ["Te", "4a", 0.3994, 0.083, 0.6456]], "relaxed_in": "r²SCAN+rVV10", "before_relaxation": {"source": "a calculated one, made by putting other elements into a structure from the Materials Project or the Crystallography Open Database and relaxing it with the learned potential PET-OMat", "space_group": "Cc", "cell": {"a": 7.379, "b": 12.884, "c": 7.333, "beta": 108.24}, "sites": [["Ga", "4a", 0, 0.2491, 0], ["Al", "4a", 0.0306, 0.0871, 0.5051], ["Te", "4a", 0.3657, 0.4245, 0.6214], ["Te", "4a", 0.3897, 0.2381, 0.1128], ["Te", "4a", 0.3973, 0.0865, 0.6489]]}}, "values": {"formation_energy_eV_per_atom": -0.452, "energy_above_hull_meV_per_atom": 2, "cohesive_energy_eV_per_atom": 3.31, "band_gap_eV": 0.99, "gap_is_direct": false, "least_direct_gap_eV": 1.4, "density_g_per_cm3": 5.07, "volume_Å3_per_atom": 31.43, "magnetic_order": "none", "formation_energy_with_spin_orbit_eV_per_atom": -0.444, "band_gap_with_spin_orbit_eV": 0.84, "least_direct_gap_with_spin_orbit_eV": 1.29, "dimensions_of_bonding": 3, "is_polar": true, "nearest_neighbours_Å": {"Al–Te": 2.55, "Ga–Te": 2.57}, "neighbours": {"Ga": "4 Te (1 at 2.57, 2 at 2.66 and 1 at 2.68 Å) [GaTe₄ tetrahedron, angles 105 to 112°]", "Al": "4 Te (1 at 2.55 and 3 at 2.66 Å) [AlTe₄ tetrahedron, angles 101 to 119°]", "Te1": "1 Ga at 2.66 Å and 2 Al at 2.66 Å", "Te2": "2 Ga at 2.66 and 2.68 Å and 1 Al at 2.66 Å", "Te3": "1 Al at 2.55 Å and 1 Ga at 2.57 Å (Al–Te–Ga 103°)"}, "lowest_mixture_of_other_formulas": [{"formula": "Al2Te3", "space_group": "P2_1/c", "share_of_atoms": 0.5, "formation_energy_eV_per_atom": -0.526, "structure_is_from": "the Materials Project"}, {"formula": "Ga2Te3", "space_group": "Cc", "share_of_atoms": 0.5, "formation_energy_eV_per_atom": -0.382, "structure_is_from": "the Materials Project"}], "energy_above_that_mixture_meV_per_atom": 2}, "notes_on_the_results": {"notes": ["Through its 4 Te, Ga shares corners with 2 Ga (Ga–Te–Ga 104°) and 5 Al. Through its 4 Te, Al shares corners with 5 Ga and 2 Al (Al–Te–Al 105°).", "No moments survive from a start with parallel spins.", "The band gap is indirect, from Γ to a point near k = (0.35, 1, −0.34). The least direct gap lies at a point near k = (0.35, 1, −0.31). Here k is in the reciprocal axes of the conventional cell."]}, "run_times": {"relaxation_and_ground_state": ["The learned potential PET-MAD, first guess at the structure, which DFT may not use (10 atoms): 14 s on 4 vCPUs (Intel Xeon).", "r²SCAN+rVV10 single point (10 atoms, 30 k-points, spin-polarised): 3 s on one H100 GPU.", "r²SCAN+rVV10 single point, 2 runs (10 atoms): 10 s (3×3×3 k-mesh) and 31 s (5×5×5 k-mesh) on 4 vCPUs (Intel Xeon 6975P-C).", "r²SCAN+rVV10 relaxation (10 atoms, 30 k-points, 5 steps): 15 s on 4 vCPUs (Intel Xeon 6975P-C).", "r²SCAN+rVV10 single point with band energies, 2 runs (10 atoms, 36 k-points): 23 s (bands at 45 k-points) and 57 s (bands at 79 k-points) on 4 vCPUs.", "r²SCAN+rVV10 single point with band energies, 2 runs (10 atoms, 36 k-points): 4 s (bands at 10 k-points) and 6 s (bands at 26 k-points) on 16 vCPUs (AMD EPYC).", "r²SCAN+rVV10+SOC single point with band energies (10 atoms, 3×3×3 k-mesh, bands at 12 k-points): 10 s on 16 vCPUs (AMD EPYC).", "r²SCAN+rVV10+SOC single point with band energies (10 atoms, 3×3×3 k-mesh, with a search for the band edges over many further k-points): 4 s on one H100 GPU.", "Together these used 15 vCPU-minutes and 7 s of an H100."]}}